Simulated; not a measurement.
{"title": "Ti dissolved in MoSi₂", "series": ["Guests in MoSi₂, between the sites", "Guests in MoSi₂, on the Mo site", "Guests in MoSi₂, on the Si site", "Ti in silicides, between the sites", "Ti in silicides, on a metal's site", "Ti in silicides, on a non-metal's site"], "method": "Plane-wave PAW DFT in our DFT code, in a neutral periodic cell of the ideal crystal, of fixed size, at 0 K, with no zero-point energy or spin–orbit coupling. The learned potentials PET-MAD-S 1.6 and PET-OMat-S 1.0 proposed starting structures, and give none of the values. r²SCAN relaxed them with quicker settings: a 2×2×2 k-mesh, a smearing of 0.2 eV, coarser grids, larger cores for a host's late metals, and plane waves that fade out around 390 eV. r²SCAN's energies are single points at those structures, on a 5×5×5 mesh (interpolated from a coarser one) with that cutoff at 450 eV and a search for lower electronic and magnetic states, and are extrapolated from a smearing of 0.1 eV to none. PBEsol, RPBE and optB86b-vdW gave single points on the coarse mesh, with spin only where r²SCAN has moments and with those structures stretched to each one's own lattice, and take r²SCAN's correction for the mesh.", "definitions": "A solution energy is that of putting one guest atom in the crystal, and is positive where that costs energy. The guest comes from hexagonal close-packed Ti. A removed host atom goes to a reservoir at either of two limits. Each is where the host meets that pure element (body-centred cubic Mo; diamond-cubic Si) or, if that comes first, where the other element's vacancies cost nothing. Each method has its own limits, which are named as in r²SCAN. These are outer bounds, which ignore antisites, the host's other compounds and any that the guest would form. A relaxation volume is by how much the defect would swell the crystal at a fixed shape (which the bulk modulus also assumes), from the cell's pressure. The strain energy is roughly what that swelling would take off the solution energy, and hasn't been taken off. A route's highest saddle includes the making of any vacancy, and so is its activation energy in equilibrium, along its easiest direction. Routes and sites that aren't listed aren't compared, and may be lower.", "known_errors": "These solution energies haven't been checked against measurements. Interstitials' barriers in compounds haven't been checked against measurements. In compounds, activation energies were on average 51% off the measured ones, and 9 of 10 were too high. That misses our mark for the values. In tests, a final mesh 1.6 times as dense moved 9 solution energies by 0.03 eV on average (0.9% of their size, and 0.06 eV at most). Cells of twice the size moved 15 solution energies by 0.05 eV on average (1.4% of their size, and 0.19 eV at most). VASP in our DFT code's place moved 9 solution energies by 0.01 eV on average (0.3% of their size, and 0.03 eV at most).", "doubts": ["Some of these results are doubtful; see the notes after them."], "host": {"name": "MoSi₂", "structure": "tetragonal MoSi₂ type", "space_group": "I4/mmm (139)", "r²SCAN lattice constants, Å": [3.202, 3.202, 7.819], "r²SCAN bulk modulus, GPa": 219, "supercell": "192 sites, at least 15.01 Å from their images", "formation energy, eV per atom": {"r²SCAN": -0.47, "PBEsol": -0.6, "RPBE": -0.46, "optB86b-vdW": -0.46}, "r²SCAN mean Bader charges, e": {"Mo": 0.15, "Si": -0.08}, "r²SCAN chemical potentials, in eV from the pure elements'": {"Mo-rich": {"Mo": 0.0, "Si": -0.71}, "Si-rich": {"Mo": -1.41, "Si": 0.0}}}, "sites": {"on the Mo site": {"solution energy, eV": {"against pure Mo": {"r²SCAN": 0.43, "PBEsol": 0.28, "RPBE": 0.34, "optB86b-vdW": 0.23}, "Mo-rich": {"r²SCAN": 0.43, "PBEsol": 0.28, "RPBE": 0.34, "optB86b-vdW": 0.23}, "Si-rich": {"r²SCAN": -0.99, "PBEsol": -1.53, "RPBE": -1.04, "optB86b-vdW": -1.15}}, "agreement": "r²SCAN, PBEsol, RPBE and optB86b-vdW put its value against pure Mo from 0.23 to 0.43 eV, a spread of 47% of r²SCAN's value.", "in r²SCAN": {"guest's nearest atoms' distances, Å": {"Si": [2.59, 2.59, 2.59, 2.59, 2.59, 2.59, 2.59, 2.59, 2.59, 2.59], "Mo": [3.21, 3.22, 3.22, 3.22]}, "guest's Bader charge, e": 1.17, "guest's Bader volume, Å³": 9.2, "guest's moment, μB": 0.0, "relaxation volume, Å³": 1.1, "those distances in the perfect crystal, Å": {"Si": [2.6, 2.6, 2.6, 2.6, 2.6, 2.6, 2.6, 2.6, 2.62, 2.62], "Mo": [3.2, 3.2, 3.2, 3.2]}, "guest's distance from the site, Å": 0.0, "largest move of a host atom, Å": 0.04, "strain energy of the fixed cell, eV": 0.0, "atoms around the guest (x y z from it, Å)": "Si 0.00 0.00 2.59; Si 0.00 0.00 -2.59; Si -1.59 1.59 -1.29; Si -1.59 -1.59 1.29; Si -1.59 -1.59 -1.29; Si 1.59 1.59 1.28; Si -1.59 1.59 1.29; Si 1.59 -1.59 -1.29; Si 1.59 -1.59 1.28; Si 1.59 1.59 -1.29; Mo -3.21 0.00 0.00; Mo 3.22 0.00 0.00; Mo 0.00 -3.22 0.00; Mo 0.00 3.22 0.00"}}, "on the Si site": {"solution energy, eV": {"against pure Si": {"r²SCAN": 0.84, "PBEsol": 1.12, "RPBE": 0.89, "optB86b-vdW": 0.81}, "Mo-rich": {"r²SCAN": 0.13, "PBEsol": 0.22, "RPBE": 0.2, "optB86b-vdW": 0.13}, "Si-rich": {"r²SCAN": 0.84, "PBEsol": 1.12, "RPBE": 0.89, "optB86b-vdW": 0.81}}, "agreement": "r²SCAN, PBEsol, RPBE and optB86b-vdW put its value against pure Si from 0.81 to 1.12 eV, a spread of 37% of r²SCAN's value.", "in r²SCAN": {"guest's nearest atoms' distances, Å": {"Si": [2.61, 2.66, 2.66, 2.66, 2.66, 3.17, 3.17, 3.17, 3.17], "Mo": [2.64, 2.66, 2.66, 2.66, 2.66]}, "guest's Bader charge, e": 1.32, "guest's Bader volume, Å³": 9.2, "guest's moment, μB": 0.0, "relaxation volume, Å³": 5.4, "those distances in the perfect crystal, Å": {"Si": [2.58, 2.63, 2.63, 2.63, 2.63, 3.2, 3.2, 3.2, 3.2], "Mo": [2.6, 2.6, 2.6, 2.6, 2.62]}, "guest's distance from the site, Å": 0.02, "largest move of a host atom, Å": 0.05, "strain energy of the fixed cell, eV": 0.01, "atoms around the guest (x y z from it, Å)": "Si 0.00 0.00 -2.61; Mo 0.00 0.00 2.64; Mo 1.62 -1.62 -1.34; Mo -1.62 -1.62 -1.34; Si -1.62 -1.62 1.34; Si 1.62 -1.62 1.34; Mo 1.62 1.62 -1.34; Si 1.62 1.62 1.34; Mo -1.62 1.62 -1.34; Si -1.62 1.62 1.34; Si 0.00 -3.17 -0.02; Si 3.17 0.00 -0.02; Si -3.17 0.00 -0.02; Si 0.00 3.17 -0.02"}}, "added, as an interstitial": {"solution energy, eV": {"r²SCAN": 5.79, "PBEsol": 5.78, "RPBE": 5.53, "optB86b-vdW": 5.41}, "agreement": "r²SCAN, PBEsol, RPBE and optB86b-vdW put it from 5.41 to 5.79 eV, a spread of 7% of r²SCAN's value.", "in r²SCAN": {"form": "The guest lies off the sites, 0.7 Å from the nearest. Empty or shared site: Si (0.7 Å from the guest). An atom of Si (2.3 Å from the guest) lies off the sites, 2.18 Å from an atom of Si.", "guest's nearest atoms' distances, Å": {"Si": [2.33, 2.44, 2.44, 2.58, 2.68], "Mo": [2.44, 2.44, 2.73]}, "guest's moment, μB": 0.0, "relaxation volume, Å³": 24.4, "atoms around the guest (x y z from it, Å)": "Si 2.25 0.00 0.60; Mo -1.01 -1.70 -1.43; Mo -1.01 1.70 -1.43; Si -0.95 -1.77 1.39; Si -0.95 1.77 1.39; Si -2.58 0.00 -0.08; Si 0.69 0.00 -2.59; Mo 0.73 0.00 2.63; Mo 2.31 -1.62 -1.30; Mo 2.31 1.63 -1.30; Si 0.65 -3.22 -0.08; Si 0.65 3.22 -0.08; Si 2.28 -2.04 1.36; Si 2.28 2.05 1.36", "strain energy of the fixed cell, eV": 0.16}}}, "compared": {"Mo-rich": {"lowest of these sites": {"r²SCAN": "Si site", "PBEsol": "Si site", "RPBE": "Si site", "optB86b-vdW": "Si site"}, "each route's highest saddle over the guest on its lowest site, eV": {"as an interstitial": {"r²SCAN": 6.89, "PBEsol": 6.65, "RPBE": 6.46, "optB86b-vdW": 6.39}, "by Mo vacancies": {"r²SCAN": 10.43, "PBEsol": 9.89, "RPBE": 9.37, "optB86b-vdW": 9.47}}, "lowest of these routes": {"r²SCAN": "as an interstitial", "PBEsol": "as an interstitial", "RPBE": "as an interstitial", "optB86b-vdW": "as an interstitial"}}, "Si-rich": {"lowest of these sites": {"r²SCAN": "Mo site", "PBEsol": "Mo site", "RPBE": "Mo site", "optB86b-vdW": "Mo site"}, "each route's highest saddle over the guest on its lowest site, eV": {"as an interstitial": {"r²SCAN": 8.01, "PBEsol": 8.4, "RPBE": 7.71, "optB86b-vdW": 7.67}, "by Mo vacancies": {"r²SCAN": 8.73, "PBEsol": 8.03, "RPBE": 7.85, "optB86b-vdW": 7.99}}, "lowest of these routes": {"r²SCAN": "as an interstitial", "PBEsol": "by Mo vacancies", "RPBE": "as an interstitial", "optB86b-vdW": "as an interstitial"}}}, "notes_on_the_results": {"doubts": ["The route as an interstitial has doubts, which its own record lists.", "The route by Mo vacancies has doubts, which its own record lists."]}, "run_times": ["r²SCAN relaxation of the perfect supercell, in our DFT code (192 atoms): 129 s on 16 vCPUs (AMD EPYC).", "r²SCAN single points at the full cutoff, on the fine mesh with a search for lower electronic states, and on the coarse mesh, in our DFT code, 6 runs (192 to 193 atoms): 718 to 1,551 s each on 32 vCPUs (AMD EPYC, Intel Xeon).", "single points in PBEsol, RPBE, optB86b-vdW, in our DFT code, 4 runs (192 to 193 atoms): 216 to 945 s each on 8 vCPUs (AMD EPYC).", "relaxations of a reference crystal or molecule in each functional, in our DFT code, 8 runs (1 to 8 atoms): 5 to 59 s each on 8 vCPUs (AMD EPYC).", "a search for single sites' forms with the learned potential PET-OMat-S 1.0, which only proposes structures, 2 runs (192 atoms): 43 to 47 s each on 4 vCPUs (Intel Xeon).", "r²SCAN relaxations of one site, in our DFT code, 2 runs (192 atoms): 422 to 629 s each on 8 vCPUs (AMD EPYC).", "a search for forms and paths with the learned potential PET-OMat-S 1.0, which only proposes structures (193 atoms): 756 s on 8 vCPUs (AMD EPYC).", "a stretch of the search for the lowest path, which is many r²SCAN relaxations and elastic bands, in our DFT code, 5 runs (193 atoms): 4 to 9,094 s each on 16 vCPUs (AMD EPYC, Intel Xeon)."]}